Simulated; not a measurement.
{"formula": "ScTaNi2Sn2", "space_group": "R3m", "property": "relaxed structure and formation energy", "method": {"name": "r²SCAN", "program": "dft", "known_error": "On alloys and other crystals with few anions or none in our tests, it missed measured formation enthalpies by 0.05 eV per atom and volumes by 1.5% on average. Its competing phases and elements may have used any of our builds. Put on one zero, their energies agreed within 0.13 meV per atom in nine of ten, but about one magnetic run in fifty ended in another state."}, "notes": ["A learned potential took the relaxation's first steps, and DFT finished it. No distortion of lower symmetry was looked for, except any that an order of spins or orbitals brings, so the crystal may be unstable against one.", "The values with spin–orbit coupling rest on a further run, with no atom moved. All the others leave it out.", "The hull is built from a list of measured and predicted phases of these elements, in the same method. Most of those were relaxed by a learned potential and then loosely by DFT, which in a few left the potential's cell as it was.", "In our tests the cohesive energies of 22 transition metals missed by 0.4 eV per atom on average, and a compound carries its elements' errors in proportion.", "A label such as Ni1 counts that element's sites, in the structure's order.", "In an intermetallic compound, boride, carbide or silicide of a transition metal, the gap in r²SCAN can be too wide as well as too narrow."], "caution": "Some of these results are doubtful; see the notes after them.", "values": {"formation_energy_eV_per_atom": -0.546, "energy_above_hull_meV_per_atom": 0, "cohesive_energy_eV_per_atom": 5.18, "band_gap_eV": 0.52, "gap_is_direct": false, "least_direct_gap_eV": 1.12, "density_g_per_cm3": 8.84, "volume_Å3_per_atom": 18.17, "magnetic_order": "none", "formation_energy_with_spin_orbit_eV_per_atom": -0.545, "band_gap_with_spin_orbit_eV": 0.45, "least_direct_gap_with_spin_orbit_eV": 1.11, "dimensions_of_bonding": 3, "is_polar": true, "nearest_neighbours_Å": {"Ta–Ni": 2.48, "Ni–Sn": 2.53, "Sc–Ni": 2.63}, "neighbours": {"Sc": "4 Ni (3 at 2.63 and 1 at 2.72 Å) and 6 Sn (3 at 3.00 and 3 at 3.02 Å)", "Ta": "4 Ni (1 at 2.48 and 3 at 2.58 Å) and 6 Sn (3 at 2.99 and 3 at 3.03 Å)", "Ni1": "1 Ta at 2.48 Å, 4 Sn (3 at 2.57 and 1 at 2.72 Å) and 3 Sc at 2.63 Å", "Ni2": "4 Sn (1 at 2.53 and 3 at 2.63 Å), 3 Ta at 2.58 Å and 1 Sc at 2.72 Å", "Sn1": "4 Ni (3 at 2.63 and 1 at 2.72 Å), 3 Sc at 3.02 Å and 3 Ta at 3.03 Å", "Sn2": "4 Ni (1 at 2.53 and 3 at 2.57 Å), 3 Ta at 2.99 Å and 3 Sc at 3.00 Å"}, "lowest_mixture_of_other_formulas": [{"formula": "ScNiSn", "space_group": "Pnma", "share_of_atoms": 0.492, "formation_energy_eV_per_atom": -0.647, "structure_is_from": "the Materials Project"}, {"formula": "Ta4Ni5Sn5", "space_group": "I-4", "share_of_atoms": 0.438, "formation_energy_eV_per_atom": -0.241, "structure_is_from": "OQMD"}, {"formula": "Ta2Ni", "space_group": "I4/mcm", "share_of_atoms": 0.039, "formation_energy_eV_per_atom": -0.253, "structure_is_from": "the Materials Project"}, {"formula": "ScTa6Sn5", "space_group": "R-3m", "share_of_atoms": 0.031, "formation_energy_eV_per_atom": -0.184, "structure_is_by_analogy": true}], "energy_above_that_mixture_meV_per_atom": -107}, "structure": {"cell": {"a": 4.25, "c": 20.912}, "sites": [["Sc", "3a", 0, 0, 0], ["Ta", "3a", 0, 0, 0.4976], ["Ni", "3a", 0, 0, 0.3789], ["Ni", "3a", 0, 0, 0.8698], ["Sn", "3a", 0, 0, 0.249], ["Sn", "3a", 0, 0, 0.7489]], "relaxed_in": "r²SCAN", "before_relaxation": {"source": "a calculated one, made by putting other elements into a structure from the Materials Project or the Crystallography Open Database and relaxing it with the learned potential PET-OMat", "space_group": "R3m", "cell": {"a": 4.274, "c": 21.042}, "sites": [["Sc", "3a", 0, 0, 0], ["Ta", "3a", 0, 0, 0.4968], ["Ni", "3a", 0, 0, 0.3775], ["Ni", "3a", 0, 0, 0.8699], ["Sn", "3a", 0, 0, 0.2489], ["Sn", "3a", 0, 0, 0.7484]]}}, "notes_on_the_results": {"notes": ["With a gap as narrow as this crystal's, r²SCAN can put the wrong valley lowest, as it does in Ge.", "The formation energy is relative to hcp Sc (ferromagnetic in r²SCAN, unlike the real metal; the moments lower that metal by about 40 meV per Sc atom), bcc Ta, ferromagnetic fcc Ni and grey Sn.", "Another structure of this formula, one from OQMD in space group Pmn2_1, is level with the crystal, and has nearly the same volume.", "No moments survive from a start with parallel spins.", "The band gap is indirect, from a point near k = (0, 0.03, 0.99) to the zone-boundary point k = (0, 0.5, 1). The least direct gap lies at a point near k = (0.3, 0, 1.39). Here k is in the reciprocal axes of the conventional cell."]}, "run_times": {"relaxation_and_ground_state": ["r²SCAN single point, 3 runs (6 atoms): from 7 s (108 k-points) to 11 s (108 k-points, spin-polarised) on 4 vCPUs (AMD EPYC), summing to 28 s.", "r²SCAN relaxation (6 atoms, 196 k-points, 5 steps): 12 s on 4 vCPUs (AMD EPYC).", "r²SCAN single point with band energies, 3 runs (6 atoms, 242 k-points): from 11 s (bands at 24 k-points) to 24 s (bands at 150 k-points) on 4 vCPUs (AMD EPYC), summing to 47 s.", "r²SCAN+SOC single point with band energies (6 atoms, 108 k-points, bands at 11 k-points): 16 s on 4 vCPUs (AMD EPYC).", "Together these used 6.9 vCPU-minutes."]}}